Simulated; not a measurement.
{"formula": "Sr3Ag2", "space_group": "R-3", "property": "Bader charges", "method": {"name": "r²SCAN, with Bader's analysis of the density", "program": "our DFT code", "known_error": "In our tests on over 100 crystals, our DFT code's and VASP's mean charges of an element differed by 0.01 e in the median, and by about 0.3 e at most, in perchlorates, where our DFT code's match a calculation with all the electrons."}, "notes": ["Sites are numbered by element in the order of the structure's list, and are given only where an element's atoms differ by 0.05 e or more.", "A Bader charge is not an oxidation state: in a salt it's usually smaller, and in an alloy it also counts how the atoms share the space.", "Our own script averages the atoms' charges, and gives any maximum of the density on a bond between two like atoms of a non-metal or metalloid to those atoms.", "Electrons between the atoms, as in an electride, count as an atom's unless the density has a maximum there."], "caution": "The crystal's structure or ground state is in some doubt; see the notes after the results.", "values": {"mean_charges_e": {"Sr": 1.12, "Ag": -1.68}, "charges_of_unlike_sites_e": {"Sr1": 1.2, "Sr2": 1.05, "Sr3": 1.13}, "mean_basin_volumes_Å3": {"Sr": 28.0, "Ag": 47.5}}, "structure": {"cell": {"a": 10.006, "c": 18.578}, "sites": [["Sr", "3a", 0, 0, 0], ["Sr", "6c", 0, 0, 0.2067], ["Sr", "18f", 0.0191, 0.2598, 0.5943], ["Ag", "18f", 0.0259, 0.6006, 0.5618]], "relaxed_in": "r²SCAN", "starting_structure": "a measured one from the Crystallography Open Database"}, "ground_state": {"method": "r²SCAN", "program": "our DFT code", "energy_above_hull_meV_per_atom": 0, "magnetic_order": "none"}, "notes_on_the_results": {"notes": ["The remaining notes are on the crystal's structure and ground state.", "Learned potentials relaxed some other structures of this formula and put them higher, and DFT didn't calculate them, so one may still be lower."]}, "run_times": {"this_property": ["Our DFT code, r²SCAN single point with Bader charges (15 atoms, 175 k-points): 14 s on 16 vCPUs (AMD EPYC)."]}}